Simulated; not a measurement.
{"formula": "PdAu6Sn", "space_group": "P-6m2", "property": "electric field gradients and quadrupole couplings", "method": {"name": "r²SCAN", "program": "dft", "known_error": "These runs use's own PAW data, which differ from the ground state's."}, "notes": ["The gradients are for atoms at rest. Vzz is the tensor's principal value of largest size. A coupling is the size of eQVzz/h, for the isotope's tabulated quadrupole moment Q (Stone, IAEA, INDC(NDS)-0833, 2021). A site's number counts its element's sites in the structure's order.", "Spin–orbit coupling is left out, which can move the gradients at and beside Au and Sn. In our tests it moved some heavy elements' by next to nothing, and Bi's in Bi₂Se₃ by over half."], "caution": "Some of these results are doubtful; see the notes after them.", "structure": {"cell": {"a": 5.847, "c": 4.803}, "sites": [["Pd", "1a", 0, 0, 0], ["Au", "3j", 0.5021, 0.4979, 0], ["Au", "3k", 0.8357, 0.1643, 0.5], ["Sn", "1d", "1/3", "2/3", 0.5]], "relaxed_in": "r²SCAN", "starting_structure": "a calculated one from the Alexandria database"}, "values": {"sites": {"Pd": {"Vzz_1e21_V_per_m2": null}, "Au1": {"Vzz_1e21_V_per_m2": -5.61, "asymmetry": 0.81, "Vzz_axis": "at right angles to c (towards a neighbouring Pd)", "isotope": "197Au", "quadrupole_coupling_size_MHz": 74.1, "highest_NQR_line_MHz": 41.0}, "Au2": {"Vzz_1e21_V_per_m2": 10.3, "asymmetry": 0.36, "Vzz_axis": "at right angles to c (towards a neighbouring Sn)", "isotope": "197Au", "quadrupole_coupling_size_MHz": 137, "highest_NQR_line_MHz": 69.9}, "Sn": {"Vzz_1e21_V_per_m2": 1.62, "asymmetry": 0.0}}}, "ground_state": {"method": "r²SCAN", "program": "dft", "energy_above_hull_meV_per_atom": 74, "magnetic_order": "none"}, "notes_on_the_results": {"notes": ["In 10²¹ V/m², Vzz comes out as +0.4 (asymmetry 0.00) at Pd. That isn't given as a value, since it changes much with the k-points.", "At Au1, a coarser mesh of k-points changes the gradient by 8%.", "By Löwdin's projections in the DFT code, Au1's d orbitals hold 9.74 electrons, and dxy + dx²−y² − (dxz + dyz)/2 − dz² is −0.03, with z along the axis of Vzz; Au2's d orbitals hold 9.74 electrons, and dxy + dx²−y² − (dxz + dyz)/2 − dz² is +0.05, with z along the axis of Vzz. These counts move charge from anions to cations, so they compare only between sites with like neighbours, and to about 0.03 electron. A positive imbalance makes Vzz more positive, but uneven p orbitals, which aren't counted, often outweigh it.", "The gradient at Au1 and Au2 is less sure than the known error says. Those of linear gold(I) were 11 to 38% too small, and those of square-planar gold(III) up to 1.9 mm/s off, most of all where the measured one is near zero.", "At Sn, a coarser mesh of k-points may change the gradient by up to a quarter, or by 0.04 × 10²¹ V/m² where it is small.", "Where the asymmetry is near 1, Vzz's sign and axis say little.", "The remaining notes are on the crystal's structure and ground state.", "Another structure of this formula, one from Alexandria in space group Amm2, lies 21 meV per atom below the crystal."]}, "run_times": {"this_property": ["r²SCAN single point with electric field gradients (8 atoms, 3,332 k-points): 3.2 min on 4 vCPUs (Intel Xeon).", "r²SCAN single point with electric field gradients on a coarser k-mesh as a check (8 atoms, 1,573 k-points): 95 s on 4 vCPUs (Intel Xeon).", "r²SCAN single point (8 atoms, 810 k-points): 42 s on 4 vCPUs (Intel Xeon).", "Together these used 22 vCPU-minutes."]}}